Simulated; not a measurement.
{"formula": "K2Hg3Sn2S8", "space_group": "Aea2", "property": "orbital make-up of the electronic states", "method": {"name": "r²SCAN+rVV10, with Löwdin's projections of the states", "program": "our DFT code", "known_error": "In our tests on 61 crystals, our DFT code and VASP agreed within 0.05 eV on a centre and 1 point on a share nine times in ten, but another choice of orbitals often changes a share by 10 to 60% of itself, and typically moves a centre by 0.1 eV, or by 0.3 for an early metal's d and 0.7 for a metal's p."}, "notes": ["Our DFT code projects the states on free atoms' orbitals, made orthogonal by Löwdin's method, and our own script averages over energy, so counts and shares are approximate.", "A shell's centre is the mean energy of the middle 80% of its filled states, over all its element's atoms, and its marks are the means around their 10% and 90% points. Its count includes its share of the bonds, so a formally empty shell has one too.", "Energies are from the valence-band top, and states are counted down to −17 eV. A shell may have gaps between its marks, so its centre is a mean and needn't be a level. Weight in a distant band can pull a mark far out, and the centre too.", "The shares of the highest filled and the lowest empty state are means over any states that are degenerate with them. Those within 0.3 eV can differ, since a flatter band nearby can outweigh that state.", "These states are calculated without spin–orbit coupling, which would split Hg 5d and Sn 5p.", "The remaining notes are on the crystal's structure and ground state.", "The gap in r²SCAN+rVV10 is typically 20 to 30% too narrow, by our tests."], "caution": "Some of these results are doubtful; see the notes after them.", "structure": {"cell": {"a": 19.596, "b": 9.959, "c": 8.32}, "sites": [["K", "8b", 0.1203, 0.213, 0], ["Hg", "4a", 0, 0, 0.3497], ["Hg", "8b", 0.2448, 0.4648, 0.1837], ["Sn", "8b", 0.1315, 0.2188, 0.5017], ["S", "8b", 0.0275, 0.2308, 0.3432], ["S", "8b", 0.124, 0.0163, 0.6608], ["S", "8b", 0.1331, 0.4212, 0.6614], ["S", "8b", 0.2308, 0.2158, 0.343]], "relaxed_in": "r²SCAN+rVV10", "starting_structure": "a measured one from the Crystallography Open Database"}, "values": {"filled_shells": {"K 3p": {"electrons_per_atom": 6.0, "centre_eV": -12.94, "lower_mark_eV": -13.2, "upper_mark_eV": -12.5}, "Hg 5d": {"electrons_per_atom": 9.9, "centre_eV": -6.54, "lower_mark_eV": -7.2, "upper_mark_eV": -5.5}, "Sn 5s": {"electrons_per_atom": 1.2, "centre_eV": -8.53, "lower_mark_eV": -13.6, "upper_mark_eV": -5.5}, "Sn 5p": {"electrons_per_atom": 2.0, "centre_eV": null, "lower_mark_eV": null, "upper_mark_eV": -2.3}, "S 3p": {"electrons_per_atom": 4.8, "centre_eV": -2.24, "lower_mark_eV": -5.4, "upper_mark_eV": -0.8}}, "shares_within_0.3_eV_of_the_valence_band_top_percent": {"S 3p": 84, "Hg 5d": 9, "Sn 5p": 2, "the rest": 5}, "shares_within_0.3_eV_of_the_conduction_band_bottom_percent": {"S 3p": 36, "Sn 5s": 6, "Hg 5d": 4, "Sn 5p": 2, "the rest": 51}, "shares_of_the_highest_filled_state_percent": {"S 3p": 83, "Hg 5d": 10, "Sn 5p": 2, "the rest": 6}, "shares_of_the_lowest_empty_state_percent": {"S 3p": 34, "Sn 5s": 6, "Hg 5d": 5, "Sn 5p": 2, "the rest": 53}}, "ground_state": {"method": "r²SCAN+rVV10", "program": "our DFT code", "energy_above_hull_meV_per_atom": 1, "magnetic_order": "none"}, "notes_on_the_results": {"notes": ["Part of Sn 5p lies far down, among the s bands, which pull its lower mark down to −12.7 eV, and can pull its centre too, which comes out at −5.95 eV, so neither is given as a value.", "The highest energy at which K 3p holds most of the states is −12.80 eV, with no empty range between that and the next filled states.", "The rest of the states lies in shells that aren't named, such as most elements' outer s, or in no orbital, as between the atoms. At the conduction-band bottom it is so large that the named shells are a poor description. Most metals' empty p shells aren't projected on, so their neighbours' counts and shares take in part of that weight."]}, "run_times": {"this_property": ["Our DFT code, r²SCAN+rVV10 single point with density of states (30 atoms, 48 k-points, 243-point k-mesh for the density of states): 2.8 min on 16 vCPUs (AMD EPYC)."]}}